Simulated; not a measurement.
{"formula": "K2ZnSb(SH)S3", "space_group": "P-1", "property": "point defect", "of": {"defect": "K vacancy", "site": ["K", "2i", 0.268, 0.8866, 0.5828]}, "method": {"name": "r²SCAN supercell at one k-point, searched from several starting structures in PBEsol, corrected for its size, and set against HSE06's band edges", "program": "VASP 6.6.1, with our DFT code for the band edges and the permittivity, and pydefect 0.10.1 for the correction"}, "notes": ["The band edges are HSE06's, by our DFT code, 3.7 eV apart. Aligned by the mean electrostatic potential, HSE06's valence-band top lies 0.36 eV below r²SCAN's, and its conduction-band bottom 0.20 eV above r²SCAN's, whose gap is 3.13 eV with the supercell's settings. These values leave out spin–orbit coupling, which narrows the ground state's gap by 0.03 eV. Unless it is said below, a deep level stays put while those edges move, so its depth changes by that edge's shift.", "Only the nearest neighbours are listed, so longer bonds may be left out.", "The remaining notes are on the crystal's structure and ground state.", "The gap in r²SCAN is typically 20 to 30% too narrow, by our tests."], "caution": "Some of these results are doubtful; see the notes after them.", "values": {"stable_charges": null, "transition_levels": null, "formation_energy_with_fermi_level_at_valence_band_top_eV": null, "formation_energy_with_fermi_level_in_mid_gap_eV": null}, "structure": {"cell": {"a": 7.101, "b": 7.383, "c": 8.703, "alpha": 78.2, "beta": 89.04, "gamma": 86.51}, "sites": [["K", "2i", 0.205, 0.154, 0.0563], ["K", "2i", 0.268, 0.8866, 0.5828], ["Zn", "2i", 0.2617, 0.6241, 0.2147], ["Sb", "2i", 0.2523, 0.395, 0.6188], ["H", "2i", 0.4009, 0.6319, 0.9069], ["S", "2i", 0.0062, 0.8049, 0.2948], ["S", "2i", 0.2192, 0.6129, 0.9501], ["S", "2i", 0.3041, 0.3216, 0.3589], ["S", "2i", 0.4956, 0.1804, 0.7573]], "relaxed_in": "r²SCAN", "starting_structure": "a calculated one from the Open Quantum Materials Database"}, "ground_state": {"method": "r²SCAN", "program": "our DFT code", "energy_above_hull_meV_per_atom": 0, "magnetic_order": "none"}, "notes_on_the_results": {"notes": ["Charges from +3 to −3 were calculated, in a supercell of 54 atoms whose images lie 10.6 Å apart. There, at one mean-value k-point, away from Γ, VASP relaxed 21 defect structures with PBEsol, and then, with r²SCAN, the best at each charge that the defect held. A relaxation stops, often at its first step in the second functional, once it is predicted to gain under 4 meV more in the first or 8 meV in the second, and that gain is counted. One that runs out of steps may have up to 50 meV left. The size correction (after Kumagai and Oba) uses a static permittivity of 6.4 to 9.7 by axis. Of two sites it is on the one that is lowest at a charge of −1, by 0.11 eV in PBEsol. Its other charges were started only there, and on another site its levels may differ.", "The defect's levels aren't settled, since at a charge of +3 the whole cell rearranged. Started from the same rearrangement, the perfect supercell gains nothing that matters in PBEsol, so the rearrangement is the defect's own, and reaches too far for this cell.", "The study goes on without counting those runs of the defect, so none of the numbers below is settled. As the Fermi level rises through the gap, the defect's charge goes from +1 to −1, then −3. (+1/−1) isn't settled: at a charge of 0, its hole might trap itself in so polar a crystal, and no distortion that would trap it was calculated. Whatever that state's energy, the charges +1 and −1 cross 0.45 eV above the valence-band top and 3.24 eV below the conduction-band bottom, so the acceptor level is at least that deep. The charge of +1 may not be stable at all, since the state at a charge of 0 may lie lower. (−1/−3) isn't settled: at a charge of −2, the search for a trapped hole found only one that has at most a quarter of its orbital on any one atom, and whose depth this method can't give. Such a carrier can still be a small polaron that one atom shares with its neighbours. By r²SCAN or r²SCAN+rVV10, with the self-interaction taken out, most that we examined had over two thirds of their orbital on seven atoms. Whatever that state's energy, the charges −1 and −3 cross 3.21 eV above the valence-band top and 0.48 eV below the conduction-band bottom. The charge of −1 may not be stable at all, since the state at a charge of −2 may lie lower.", "At a charge of −1, its nearest H (at first 3.18 Å away) moves about 0.3 Å inwards, its 7 nearest S (at first 3.24 to 3.49 Å away) move by up to 0.2 Å outwards and 0.1 Å inwards, and its 2 nearest Sb (at first 3.59 to 3.82 Å away) move about 0.05 Å inwards. At a charge of +1, one S atom nearby moves 1.3 Å, and then has 2 Sb at 2.44 to 2.82 Å and 1 Zn at 2.46 Å. At a charge of −3, its nearest H (at first 3.18 Å away) moves about 0.25 Å inwards, its 7 nearest S (at first 3.24 to 3.49 Å away) move by up to 0.3 Å outwards, and its 2 nearest Sb (at first 3.59 to 3.82 Å away) move about 0.1 Å inwards, and two Sb have formed a bond of 2.93 Å.", "Formation energy, not settled: 0.07 eV with the Fermi level in mid-gap (1.01 eV at the valence-band top and −2.74 eV at the conduction-band bottom), with a chemical potential, counted from the element at 0 K, of −2.55 eV for K, in equilibrium with elemental S, solid ZnS from the Materials Project, solid KSbS₂ from the Materials Project and solid K₃SbS₄ from the Materials Project. By these energies the crystal can't form from H₂ at 1000 K and 1 bar (−0.71 eV for H), so the growth that needs the least of that gas is taken, whether or not it is the best. Under the conditions that favour it least, it costs 0.40 eV more. Where the energy is below zero, the defect would form until it had moved the Fermi level.", "At a charge of +3 at least one starting structure didn't settle, or rearranged the whole cell, and is left out.", "These further numbers aren't settled. States at a charge of 0 and −2 aren't counted, since a carrier might trap itself more deeply. Another state at a charge of +3 isn't counted, since the whole cell rearranged. If they are counted, then by r²SCAN's own states, at +3, +2, +1, 0, −1, −2 and −3, the metastable (0/−1) lies 0.26 eV above the valence-band top, the metastable (−2/−3) lies 0.81 eV below the conduction-band bottom and the uncounted state at a charge of +3 misses being stable by 0.09 eV. A carrier in a wide orbital is counted from its band edge there, and moves with it from r²SCAN to HSE06. The energy of a hole in a wide orbital depends on the cell. At its one k-point, the perfect crystal's highest filled level lies 0.02 eV below the valence-band top. At a charge of −2 the search for a trapped hole found one that is bound by 2.93 eV, but only 23% of it lies on its leading atom."], "on_the_method": {"known_error": "This sort of defect wasn't checked systematically, but donors' levels deeper than 0.1 eV were 0.4 eV from measured ones on average, and anion vacancies' 0.6 eV; formation energies were 0.5 eV off for Schottky and Frenkel pairs, nearly all in halides, and a like calculation of neutral oxygen vacancies was 0.8 eV off."}}, "run_times": {"this_property": ["Our DFT code, r²SCAN single point (18 atoms, 24 k-points): 14 s on 4 vCPUs (AMD EPYC).", "Our DFT code, HSE06 single point with band energies (18 atoms, 18 k-points, bands at 5 k-points): 3.5 min on 16 vCPUs (AMD EPYC).", "Our DFT code, r²SCAN single point with band energies (18 atoms, 48 k-points, bands at 4 k-points): 6 s on 16 vCPUs (AMD EPYC).", "Our DFT code, r²SCAN DFPT Γ-point phonons, permittivity and Born charges with their ground state (18 atoms, 24 k-points, further k-points of its own for the field's response): 75 s on 16 vCPUs (AMD EPYC).", "pydefect, finite-size charge corrections, 50 runs: 2 to 5 s each on 4 vCPUs, summing to 1.9 min.", "Its runs, timed or not, include those on the perfect crystal, and any on an element, but not those behind its hull of competing phases."]}}